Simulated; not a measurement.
{"film": "hydrogenated amorphous silicon nitride (SiN:H) with 20% H", "guest": "Tl", "method": "Plane-wave PAW DFT in our DFT code, at Γ, in fixed periodic cells with one added atom of the guest. Many starts were proposed by a learned potential, and r²SCAN found every structure here, with a cutoff of 330 eV, coarse grids and a held total spin. Energies are single points at those structures, with a free spin and the program's search for lower electronic states, in r²SCAN, r²SCAN+rVV10 and PBEsol at 570 eV, and in HSE06 and DD-PBE0 at 510 eV. (The cutoffs are smooth, and the program's warnings quote their upper ends, 10% higher.) Another method may prefer another site, spin or path than r²SCAN's. DD-PBE0 is PBE0 with 1/ε∞ of exact exchange, here 0.28. A full shell with a wide gap was tested for a magnetic state only in r²SCAN. There is no spin–orbit coupling, and no thermal or zero-point term. A cell's highest filled and lowest empty Kohn–Sham levels are given where they lie at the guest, shifted for its images, which can put them outside the gap.", "cells": "The film is modelled by 5 periodic cells, with no surface, which were chosen from 12 for a low energy and a wide gap. Each was built from chosen groups, with no dangling bond, by Wooten, Winer and Weaire's bond switching on our own rough springs, at a chosen 2.5 g/cm³, so its chemistry is assumed, and a deposited film has more defects. The learned potential PET-MAD-S 1.6 then relaxed each, with or without a brief anneal, and kept whichever of 40 or more local disturbances lowered it, and r²SCAN+rVV10 relaxed it to zero stress. This record uses 4 of them. Once relaxed, the fourth has one twofold N.", "check_against_measurements": "We found no measured energy of solution or charge level to check these against. Ten ions' bonds in silica, two silicate glasses and As₂Se₃ were a mean of 3.7% from those in X-ray absorption, and mostly too long, which missed our mark of 3%. The measured ions have compensating charges nearby, which these lack, and six are in a glass of another composition.", "known_errors": "Cells scatter by a median 0.14 eV, and in 10 trials another seed's first search moved the stablest energy by a mean of 0.15 eV (each about 6% of a typical one), and at worst by 0.65 eV. In cells four times as large, 9 energies at charge +1 moved by a mean of 0.02 eV (about 1%), 16 at +2 by 0.10 eV (2%), and 10 at higher charges by 0.25 eV (5%), and at worst by 0.53 eV. About a tenth of charged sites have a potential that is centred away from the guest, and can be further off. VASP's r²SCAN, at the same structures, differed from 21 energies of solution by a mean of 0.04 eV (1.5%). A search twice as hard found a site over 0.1 eV lower for 16 of 81 charges, and ended that much higher for 3. Real films have rarer and deeper sites, and other defects, than a few small cells do, and their density may differ.", "film_alone": {"atoms_in_a_cell": {"Si": 44, "N": 62, "H": 26}, "density_g_per_cm3": 2.55, "r²SCAN_permittivity_at_Γ_as_a_median_of_three_cells": {"static": 6.71, "optical": 3.53}, "gap_at_Γ_eV": {"r²SCAN": 4.3, "r²SCAN+rVV10": 4.19, "PBEsol": 3.71, "HSE06": 5.17, "DD-PBE0": 6.19}, "flaws_summed_over_these_cells": {"N with 4 bonds": 1, "N with 2 bonds": 1}}, "definitions": "An energy of solution is that of moving one atom from its own crystal (hcp Tl, relaxed in each semilocal method on a dense mesh), or from the vacuum, to the lowest site found in a cell. Any electrons go to or from the middle of that method's gap. A real contact sets another Fermi level, and each eV higher adds the charge × 1 eV, so a negative energy needn't mean that the metal dissolves. A charge is the whole cell's, and needn't be the guest's oxidation state. Its images are corrected by Kumagai and Oba's scheme. Charges from 0 to +3 were tried. A learned potential relaxed over 100 starts in a cell, in its voids and its bonds, and at each charge r²SCAN relaxed the lowest few and some others. In cell 2 r²SCAN also started from low sites found there for Sn. The guest replaces no atom, so a slow reaction with the film could end lower. A charge has values only if r²SCAN leaves no loose electron, hole or spin in the film in at least half of the cells, though the film's own bonds may take up or give a pair of electrons. A level under 0 or over the gap lies in a band. Two of the film's atoms count as bonded up to 0.33 Å over their covalent radii's sum, unless both are Si, Ge, B or P and they share two or more N, O or C neighbours. A bond is listed as broken or made only if their distance also changes by over 0.5 Å, and a metal's contacts with metals, Si or Ge aren't listed.", "stablest_charge_at_mid-gap": {"r²SCAN": "+1", "r²SCAN+rVV10": "+1", "PBEsol": "+1", "HSE06": "+1", "DD-PBE0": "+1"}, "its_mean_energy_of_solution_eV": {"from_its_crystal": {"r²SCAN+rVV10": 0.75, "PBEsol": 0.94}, "from_the_free_atom": {"r²SCAN+rVV10": -1.61, "PBEsol": -1.45, "HSE06": -0.96, "DD-PBE0": -1.0}}, "references'_moments_μB": {"the_free_atom": 1.0}, "mean_charge_levels_over_the_valence_edge_eV": {"r²SCAN": {"+3/+1": 0.4, "+1/0": 2.87}, "r²SCAN+rVV10": {"+3/+1": 0.39, "+1/0": 2.84}, "PBEsol": {"+3/+1": 0.29, "+1/0": 2.67}, "HSE06": {"+3/+1": 1.1, "+1/0": 3.55}, "DD-PBE0": {"+3/+1": 1.64, "+1/0": 4.11}}, "methods_agree_on": {"the_stablest_charge": true, "the_sign_from_its_crystal": true, "the_sign_from_the_free_atom": true}, "by_charge": {"0": {"mean_from_its_crystal_eV": {"r²SCAN": 1.7, "r²SCAN+rVV10": 1.5, "PBEsol": 1.75}, "mean_from_the_free_atom_eV": {"r²SCAN": -0.38, "r²SCAN+rVV10": -0.86, "PBEsol": -0.63, "HSE06": 0.01, "DD-PBE0": 0.01}, "r²SCAN_lowest_sites": {"cell 1": {"from_its_crystal_eV": 1.78, "film's_bonds_changed": "none", "neighbours_Å": "N 2.70", "guest's_Bader_charge_e": 0.18, "cell's_moment_μB": 1.0, "guest's_Hirshfeld_moment_μB": 0.47, "atoms_within_3.6_Å_of_the_guest_xyz": "H 2.02 0.49 1.19; H -2.09 -1.56 0.28; N 0.53 -2.64 0.12; H -0.29 2.67 -0.39; H 0.88 0.53 -2.64; H -0.36 -2.75 0.59; H -2.81 0.51 0.62; H -1.26 1.20 2.49; N -1.25 2.79 -0.11; N -1.87 1.21 -2.33; Si 3.08 -0.53 1.09; Si -2.52 2.13 -1.01; H 0.35 -1.39 3.14; H 2.71 1.49 -1.70; H 2.80 2.15 0.03; N -3.39 1.02 -0.04; N 3.37 -0.92 -0.58"}, "cell 2": {"from_its_crystal_eV": 2.02, "film's_bonds_changed": "none", "neighbours_Å": "Si 3.03", "guest's_Bader_charge_e": 0.56, "cell's_moment_μB": 1.0, "guest's_Hirshfeld_moment_μB": 0.18, "atoms_within_3.6_Å_of_the_guest_xyz": "H 2.56 -1.10 -0.18; H -2.61 1.16 0.23; N 2.88 -0.15 -0.08; N -0.63 -2.87 -0.21; N 1.06 -1.70 -2.21; N -2.93 0.39 -0.35; Si 2.56 0.40 1.58; N 1.16 2.62 -1.43; N -1.29 1.54 -2.53; H -1.63 -2.77 -0.38; H -0.49 2.39 2.13; H 2.03 -1.74 -1.92; H -1.85 -0.68 2.67; H -1.31 3.06 -0.49; N 2.36 2.22 1.18; N 2.23 -1.25 2.32; Si -0.58 2.97 -1.75; H 1.49 -1.14 3.00; Si -2.80 0.76 -2.06"}, "cell 3": {"from_its_crystal_eV": 1.81, "film's_bonds_changed": "none", "neighbours_Å": "Si 2.82", "guest's_Bader_charge_e": 0.56, "cell's_moment_μB": 1.0, "guest's_Hirshfeld_moment_μB": 0.2, "atoms_within_3.6_Å_of_the_guest_xyz": "H 0.95 -0.40 -2.32; H 0.65 1.96 -1.64; N -1.62 -1.22 1.93; N 1.93 -0.10 2.03; Si -1.13 -2.24 -1.29; N -0.64 1.31 2.56; N 2.85 0.01 -0.77; N -2.60 -1.34 -0.52; Si 0.99 1.00 -2.72; Si -2.04 0.36 2.27; N -2.80 0.91 0.86; Si 2.90 0.81 0.81; H 2.21 2.12 0.69; Si -3.09 0.27 -0.70; N -2.26 1.24 -1.95; N 2.06 -2.50 0.36; H -1.15 -1.72 2.67; Si 0.82 0.58 3.24; N -1.36 -1.41 -2.84; N -1.64 3.09 -0.18; Si 2.34 -1.85 1.96"}, "cell 4": {"from_its_crystal_eV": 1.18, "film's_bonds_changed": "none", "neighbours_Å": "none (the nearest is N at 2.89)", "guest's_Bader_charge_e": 0.13, "cell's_moment_μB": 1.0, "guest's_Hirshfeld_moment_μB": 0.56, "atoms_within_3.6_Å_of_the_guest_xyz": "N 1.47 1.92 1.57; H -0.60 2.89 0.25; H 0.75 -0.16 -2.94; N 2.98 0.60 -0.34; H -1.72 -2.51 0.70; H 2.66 1.44 -0.84; H -0.36 2.72 -1.79; H 2.28 -2.06 1.38; Si 3.09 1.21 1.28"}}}, "+1": {"mean_from_its_crystal_eV": {"r²SCAN+rVV10": 0.75, "PBEsol": 0.94}, "mean_from_the_free_atom_eV": {"r²SCAN+rVV10": -1.61, "PBEsol": -1.45, "HSE06": -0.96, "DD-PBE0": -1.0}, "r²SCAN_lowest_sites": {"cell 1": {"from_its_crystal_eV": 1.14, "charge_correction_in_that_eV": 0.23, "film's_bonds_changed": "none", "neighbours_Å": "N 2.74", "guest's_Bader_charge_e": 0.74, "cell's_moment_μB": 0, "atoms_within_3.6_Å_of_the_guest_xyz": "H 1.84 0.50 1.83; H 0.42 0.18 -2.68; N 0.42 -2.60 0.75; H -2.19 -1.50 0.93; N -1.96 1.25 -1.72; N -1.28 2.63 0.58; H -0.47 -2.72 1.22; H -0.50 3.08 0.12; N 0.70 1.14 -2.89; H 2.59 1.53 -1.07; H -2.96 0.58 1.29; N 3.22 -0.86 0.06; Si -2.61 2.16 -0.38; Si 2.94 -0.48 1.74; N -0.88 -2.86 -1.77; Si -0.76 2.05 -2.72; Si 0.52 -3.36 -0.80; H 2.73 2.18 0.66"}, "cell 2": {"charge_correction_in_that_eV": 0.24, "film's_bonds_changed": "none", "neighbours_Å": "none (the nearest is H at 2.65)", "guest's_Bader_charge_e": 0.7, "cell's_moment_μB": 0, "atoms_within_3.6_Å_of_the_guest_xyz": "H 2.52 -0.72 -0.37; N -2.71 0.55 -0.25; N -0.43 -2.75 -0.12; H -2.46 1.37 0.30; N 1.31 -1.60 -2.08; N -1.06 1.66 -2.40; H -1.43 -2.77 -0.31; N 3.15 0.02 -0.10; H -1.66 -0.46 2.82; N 1.41 2.72 -1.29; H -1.07 3.18 -0.37; N 2.31 -0.98 2.27; Si -2.59 0.91 -1.98; Si 2.99 0.49 1.54; H -0.32 2.54 2.25; N 2.29 2.14 1.44; H 2.31 -1.76 -1.90; Si -0.34 3.10 -1.63; Si 0.52 -3.09 -1.59; H 1.66 -0.83 3.03"}, "cell 3": {"from_its_crystal_eV": 1.21, "charge_correction_in_that_eV": 0.23, "film's_bonds_changed": "none", "neighbours_Å": "none (the nearest is H at 2.41)", "guest's_Bader_charge_e": 0.72, "cell's_moment_μB": 0, "atoms_within_3.6_Å_of_the_guest_xyz": "H 1.51 -1.85 -0.28; H -1.17 0.03 2.25; H 1.24 1.29 -1.90; H -1.85 -1.71 -1.09; N -2.45 -0.89 -1.09; N 1.50 2.04 -1.25; N -1.17 2.55 -0.37; H -1.07 2.63 0.64; H 0.41 0.95 2.91; H -0.21 -1.82 -2.50; Si -2.07 -1.13 2.33; N -1.42 -2.59 1.58; Si 0.21 3.28 -1.19; H 3.19 0.03 1.60"}, "cell 4": {"charge_correction_in_that_eV": 0.23, "film's_bonds_changed": "none", "neighbours_Å": "N 2.51", "guest's_Bader_charge_e": 0.69, "cell's_moment_μB": 0, "atoms_within_3.6_Å_of_the_guest_xyz": "N 1.66 -1.33 -1.33; N 0.22 -2.56 1.17; N 0.38 2.33 -1.76; H 0.03 1.69 -2.47; N -2.92 0.69 -0.67; N 2.98 -0.09 0.86; N -1.32 2.80 0.63; H -0.75 -2.88 1.12; H 2.03 2.36 0.96; Si 0.30 -1.80 2.75; Si 3.01 -1.35 -0.30; H -1.54 0.23 -2.93; H -3.37 -0.16 -0.34; N 1.47 -0.52 3.01; Si -2.79 1.85 0.64; N -0.52 1.54 3.05; N -1.30 -1.09 3.02; Si -0.97 3.20 -1.07; Si 3.16 1.56 0.43"}}}, "+2": {"mean_from_its_crystal_eV": {"r²SCAN": 3.38, "r²SCAN+rVV10": 3.1, "PBEsol": 3.09}, "mean_from_the_free_atom_eV": {"r²SCAN": 1.3, "r²SCAN+rVV10": 0.74, "PBEsol": 0.7, "HSE06": 1.35, "DD-PBE0": 1.33}, "r²SCAN_lowest_sites": {"cell 1": {"from_its_crystal_eV": 3.79, "charge_correction_in_that_eV": 0.72, "film's_bonds_changed": "none", "neighbours_Å": "N 2.73", "guest's_Bader_charge_e": 0.75, "cell's_moment_μB": 1.0, "atoms_within_3.6_Å_of_the_guest_xyz": "H 1.83 0.50 1.82; H 0.42 0.19 -2.67; N 0.42 -2.59 0.74; H -2.19 -1.49 0.91; N -1.97 1.27 -1.74; N -1.28 2.64 0.55; H -0.47 -2.71 1.20; H -0.48 3.07 0.10; N 0.70 1.15 -2.90; H 2.59 1.54 -1.09; H -2.96 0.59 1.28; N 3.22 -0.85 0.05; Si -2.60 2.16 -0.40; Si 2.94 -0.47 1.73; N -0.89 -2.85 -1.79; Si 0.51 -3.35 -0.82; Si -0.75 2.05 -2.74; H 2.71 2.18 0.65"}, "cell 2": {"from_its_crystal_eV": 3.66, "charge_correction_in_that_eV": 0.87, "film's_bonds_changed": "none", "neighbours_Å": "N 2.54, N 2.60, N 2.63", "guest's_Bader_charge_e": 0.94, "cell's_moment_μB": 1.0, "guest's_Hirshfeld_moment_μB": 0.27, "highest_filled_level": {"over_the_film's_valence_edge_eV": -0.78, "share_on_the_guest": 0.24}, "lowest_empty_level": {"over_the_film's_valence_edge_eV": -0.29, "share_on_the_guest": 0.28}, "atoms_within_3.6_Å_of_the_guest_xyz": "N 2.01 -1.31 -0.83; N 0.71 2.49 -0.21; N -2.51 -0.77 0.16; H 2.57 -0.50 -1.08; N -0.98 -1.76 2.11; N 2.32 0.85 1.69; N -2.38 1.83 0.58; N 1.52 1.05 -2.46; Si 1.55 2.37 1.38; N -2.38 0.64 -2.03; Si 1.22 -2.18 -2.17; Si -3.07 0.43 1.30; H 3.11 0.87 1.02; N 1.92 -1.89 2.05; Si -2.88 -0.94 -1.55; N 0.27 -3.21 -1.14; Si -2.40 -2.22 1.09; H 0.51 2.56 2.41; Si 2.77 -2.15 0.56; Si -2.67 2.06 -1.13; Si 1.39 2.67 -1.93"}, "cell 3": {"from_its_crystal_eV": 2.95, "charge_correction_in_that_eV": 0.58, "film's_bonds_changed": {"broken": {"Si–N": 2, "Si–H": 1}, "made": {"Si–N": 3, "N–H": 1}}, "neighbours_Å": "Si 2.74", "guest's_Bader_charge_e": 0.54, "cell's_moment_μB": 1.0, "guest's_Hirshfeld_moment_μB": 0.24, "atoms_within_3.6_Å_of_the_guest_xyz": "Si -1.10 -2.24 -1.13; N 2.71 0.06 -0.63; H -1.64 2.15 -0.74; N 1.86 -0.09 2.16; H 0.47 2.50 -1.32; N -1.66 -1.27 2.10; N -0.67 1.27 2.65; N -2.66 -1.43 -0.32; Si 2.78 0.86 0.95; H 2.08 2.16 0.84; N -2.44 0.90 -1.79; Si -2.07 0.31 2.42; N -2.92 0.81 1.04; N 2.12 -2.38 0.49; N -1.24 -1.41 -2.68; Si -3.23 0.12 -0.49; N -1.81 2.91 -0.09; Si 0.79 2.06 -2.68; Si 0.77 0.55 3.36; Si -1.64 0.19 -3.10; Si 3.02 -1.64 -0.79; H -1.20 -1.76 2.86"}, "cell 4": {"from_its_crystal_eV": 3.13, "charge_correction_in_that_eV": 0.86, "film's_bonds_changed": {"broken": {"Si–H": 1}, "made": {"Si–N": 1, "N–H": 1}}, "neighbours_Å": "Si 3.09", "guest's_Bader_charge_e": 0.56, "cell's_moment_μB": 1.0, "guest's_Hirshfeld_moment_μB": 0.26, "highest_filled_level": {"over_the_film's_valence_edge_eV": 0.03, "share_on_the_guest": 0.21}, "lowest_empty_level": {"over_the_film's_valence_edge_eV": 1.55, "share_on_the_guest": 0.28}, "atoms_within_3.6_Å_of_the_guest_xyz": "H 0.11 -0.46 2.56; N -0.61 -1.17 2.44; H 1.33 1.99 -1.73; H -2.59 -1.13 -0.98; N -0.08 -3.05 0.37; Si 2.92 -0.88 -0.54; N 2.18 1.87 1.56; N -2.86 -1.78 -0.24; Si 0.16 -2.68 2.12; H -2.72 -1.20 1.78; N 2.82 -0.25 -2.11; N 0.79 3.48 0.33"}}}, "+3": {"mean_from_its_crystal_eV": {"r²SCAN": 4.48, "r²SCAN+rVV10": 4.16, "PBEsol": 4.07}, "mean_from_the_free_atom_eV": {"r²SCAN": 2.4, "r²SCAN+rVV10": 1.81, "PBEsol": 1.68, "HSE06": 2.02, "DD-PBE0": 1.91}, "r²SCAN_lowest_sites": {"cell 1": {"from_its_crystal_eV": 5.18, "charge_correction_in_that_eV": 1.83, "film's_bonds_changed": {"broken": {"Si–H": 1}, "made": {"Si–N": 1, "N–H": 1}}, "neighbours_Å": "N 2.75", "guest's_Bader_charge_e": 0.75, "cell's_moment_μB": 0, "atoms_within_3.6_Å_of_the_guest_xyz": "H 0.52 0.23 -2.53; H 1.83 0.43 1.87; N 0.49 -2.59 0.77; H -2.15 -1.54 0.97; N -1.92 1.26 -1.74; N -1.23 2.61 0.57; H -0.40 -2.76 1.25; H -0.44 3.05 0.12; H -2.86 0.54 1.24; N 0.74 1.16 -2.90; H 2.64 1.54 -1.06; Si -2.57 2.16 -0.39; N 3.28 -0.86 0.07; N -0.85 -2.85 -1.77; Si 2.98 -0.48 1.74; Si 0.55 -3.36 -0.79; Si -0.72 2.05 -2.74; H 2.75 2.13 0.73"}, "cell 2": {"charge_correction_in_that_eV": 2.02, "film's_bonds_changed": {"broken": {"Si–H": 1}, "made": {"Si–N": 1, "N–H": 1}}, "neighbours_Å": "none (the nearest is H at 2.48)", "guest's_Bader_charge_e": 0.7, "cell's_moment_μB": 0, "atoms_within_3.6_Å_of_the_guest_xyz": "H 1.70 -1.06 1.47; N -1.33 0.88 -2.27; N -1.59 2.30 0.22; N -2.80 -0.28 -0.29; N -0.68 0.63 2.88; H 2.13 2.14 0.54; N 2.74 1.33 0.61; H 0.10 -3.07 0.57; N 2.01 -0.75 2.39; Si -1.37 2.48 -1.59; Si -3.05 1.28 0.52; N -2.19 -1.63 2.03; Si -2.75 -0.13 -2.02; N 2.65 0.46 -2.24; N 1.99 -2.55 -1.42; Si 2.21 -1.23 -2.47; H 1.08 -2.94 -1.69; Si -3.02 -1.82 0.50; Si 0.47 -0.57 3.49"}, "cell 3": {"from_its_crystal_eV": 3.51, "charge_correction_in_that_eV": 1.56, "film's_bonds_changed": {"broken": {"Si–N": 2, "Si–H": 1}, "made": {"Si–N": 3, "N–H": 1}}, "neighbours_Å": "Si 3.03, Si 3.11", "guest's_Bader_charge_e": 0.7, "cell's_moment_μB": 0, "atoms_within_3.6_Å_of_the_guest_xyz": "H 0.45 2.28 -1.42; H -1.68 2.00 -0.89; N 2.70 -0.07 -0.71; N 1.88 -0.21 2.08; N -0.65 1.12 2.55; N -2.43 -1.57 -0.38; N -1.63 -1.43 2.07; H 2.11 2.02 0.76; Si 2.82 0.71 0.87; N -2.87 0.63 0.93; Si -1.25 -2.50 -1.37; Si -2.05 0.16 2.34; N -2.42 0.74 -1.90; Si -3.17 -0.06 -0.60; N 2.09 -2.49 0.41; N -1.80 2.74 -0.21; Si 0.79 0.42 3.29; Si 0.79 1.88 -2.79; N -1.29 -1.58 -2.82; Si 3.01 -1.77 -0.87"}, "cell 4": {"from_its_crystal_eV": 4.28, "charge_correction_in_that_eV": 1.88, "film's_bonds_changed": {"broken": {"Si–H": 1}, "made": {"Si–N": 1, "N–H": 1}}, "neighbours_Å": "N 2.63, N 2.71", "guest's_Bader_charge_e": 0.73, "cell's_moment_μB": 0, "atoms_within_3.6_Å_of_the_guest_xyz": "N 1.18 -1.64 1.69; N -1.09 -2.25 -1.04; H 1.93 -0.95 1.71; H -0.94 -1.81 -1.95; N -1.26 -1.67 2.04; H -0.29 2.28 2.08; Si 0.09 -1.43 3.04; Si -2.78 -1.84 -0.67; N -3.25 -0.78 0.65; H 1.66 2.18 2.04; N 0.30 0.23 3.49; H -1.40 -2.66 1.86; Si -2.65 -0.82 2.24; Si -0.88 1.46 3.15"}}}}, "doubts": ["Some of these results are doubtful; see the notes after them."], "notes_on_the_results": {"doubts": ["At charge 0 in cell 4, the guest binds to or undoes a flaw of the cell's own (N with 2 bonds), which may hold some of the charge, and may be rarer in a real film.", "At charge +1 in cell 4, the guest binds to or undoes a flaw of the cell's own (N with 2 bonds), which may hold some of the charge, and may be rarer in a real film.", "At charge +2 in cell 1, in r²SCAN, r²SCAN+rVV10, PBEsol, HSE06 and DD-PBE0, a hole lies in the film, or in a new bond between its anions.", "At charge +2 in cell 1, the program questions the state or energy in HSE06 (gap_may_close).", "At charge +2 in cell 4, the guest binds to or undoes a flaw of the cell's own (N with 2 bonds), which may hold some of the charge, and may be rarer in a real film.", "At charge +2, the cells' sites rank quite differently in HSE06 and DD-PBE0 than in r²SCAN, so the mean there is probably too high, and its levels unsure.", "At charge +3 in cell 4, the guest binds to or undoes a flaw of the cell's own (N with 2 bonds), which may hold some of the charge, and may be rarer in a real film."]}, "run_times": ["the guest's starting places, by geometry alone, 4 runs: 14 s each on 4 vCPUs (AMD EPYC).", "relaxations with a learned potential, and not DFT, 32 runs (133 atoms): 6 to 36 s each on one shared H100.", "relaxations at each charge, in r²SCAN at the searches' cutoff, in our DFT code, 4 runs (133 atoms): 1,135 to 2,070 s each on 8 vCPUs (AMD EPYC, AMD EPYC 9755, Intel Xeon).", "single points in r²SCAN, then r²SCAN+rVV10, then PBEsol, with the search for lower states, in our DFT code, 20 runs (132 to 133 atoms): 40 to 1,010 s each on 8 vCPUs (AMD EPYC, Intel Xeon).", "single points in HSE06, then DD-PBE0, with the search for lower states, in our DFT code, 4 runs (132 atoms): 13 to 18 s each on one H200.", "relaxations of the film with the guest taken out, in r²SCAN at the searches' cutoff, in our DFT code, 4 runs (132 atoms): 379 to 925 s each on 4 vCPUs (Intel Xeon).", "single points in r²SCAN, with the search for lower states, in our DFT code, 4 runs (132 atoms): 99 to 427 s each on 8 vCPUs (AMD EPYC, Intel Xeon).", "single points in HSE06, then DD-PBE0, with the search for lower states, in our DFT code, 8 runs (133 atoms): 120 to 2,074 s each on 16 vCPUs (AMD EPYC, Intel Xeon).", "relaxations at each charge, in r²SCAN at the searches' cutoff, in our DFT code, 4 runs (133 atoms): 42 to 119 s each on 4 vCPUs (AMD EPYC 9755).", "single points in HSE06, then DD-PBE0, with the search for lower states, in our DFT code, 8 runs (133 atoms): 14 to 36 s each on one H100.", "the free atom in r²SCAN, in our DFT code (1 atoms): 1,729 s on 8 vCPUs (Intel Xeon).", "the free atom in r²SCAN+rVV10, in our DFT code (1 atoms): 663 s on 8 vCPUs (AMD EPYC).", "the free atom in PBEsol, in our DFT code (1 atoms): 1,357 s on 8 vCPUs (Intel Xeon).", "the free atom in HSE06, in our DFT code (1 atoms): 475 s on 8 vCPUs (Intel Xeon).", "the free atom in DD-PBE0, in our DFT code (1 atoms): 755 s on 8 vCPUs (Intel Xeon).", "the guest's own crystal, relaxed in r²SCAN, in our DFT code (2 atoms): 27 s on 8 vCPUs (AMD EPYC).", "the guest's own crystal, relaxed in r²SCAN+rVV10, in our DFT code (2 atoms): 35 s on 8 vCPUs (Intel Xeon).", "the guest's own crystal, relaxed in PBEsol, in our DFT code (2 atoms): 21 s on 8 vCPUs (Intel Xeon)."]}